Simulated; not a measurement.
{"formula": "BeAlH5", "space_group": "P2_1", "property": "relaxed structure and formation energy", "method": {"name": "r²SCAN", "program": "dft", "known_error": "On compounds other than oxides and halides in our tests, it missed measured formation enthalpies by 0.06 eV per atom and volumes by 1.6% on average. Its competing phases and elements may have used any of our builds. Put on one zero, their energies agreed within 0.13 meV per atom in nine of ten, but about one magnetic run in fifty ended in another state."}, "notes": ["A learned potential took the relaxation's first steps, and DFT finished it. No distortion of lower symmetry was looked for, except any that an order of spins or orbitals brings, so the crystal may be unstable against one.", "The hull is built from a list of measured and predicted phases of these elements, in the same method. Most of those were relaxed by a learned potential and then loosely by DFT, which in a few left the potential's cell as it was.", "The formation energy leaves out zero-point energy, which matters with so much hydrogen.", "A label such as H1 counts that element's sites, in the structure's order.", "The formation energy is relative to hcp Be, fcc Al and H₂ molecules.", "The gap in r²SCAN is typically 20 to 30% too narrow, by our tests."], "values": {"formation_energy_eV_per_atom": -0.065, "energy_above_hull_meV_per_atom": 13, "cohesive_energy_eV_per_atom": 2.79, "band_gap_eV": 4.25, "gap_is_direct": true, "least_direct_gap_eV": 4.25, "density_g_per_cm3": 1.1, "volume_Å3_per_atom": 8.82, "magnetic_order": "none", "dimensions_of_bonding": 3, "is_polar": true, "nearest_neighbours_Å": {"Be–H": 1.43, "Al–H": 1.69}, "neighbours": {"Be": "4 H (2 at 1.43 and 2 at 1.44 Å) [BeH₄ tetrahedron, angles 100 to 117°]", "Al": "6 H (2 at 1.69, 2 at 1.71 and 2 at 1.72 Å) [AlH₆ octahedron, angles 86 to 94°]", "H1 and H5": "2 Al at 1.69 to 1.71 Å (135 to 140° apart)", "H2": "2 Be at 1.43 Å (132° apart)", "H3 and H4": "1 Be at 1.44 Å and 1 Al at 1.72 Å"}, "shortest_distances_of_other_pairs_Å": {"Be–Be": 2.61, "Be–Al": 2.8, "Al–Al": 3.12}, "lowest_mixture_of_other_formulas": [{"formula": "AlH3", "space_group": "R-3c", "share_of_atoms": 0.571, "formation_energy_eV_per_atom": -0.068, "structure_is_from": "the Materials Project"}, {"formula": "BeH2", "space_group": "Ibam", "share_of_atoms": 0.429, "formation_energy_eV_per_atom": -0.09, "structure_is_from": "the Materials Project"}], "energy_above_that_mixture_meV_per_atom": 13}, "structure": {"cell": {"a": 4.655, "b": 4.276, "c": 6.214, "beta": 92.83}, "sites": [["Be", "2a", 0.0022, 0, 0.1202], ["Al", "2a", 0.2439, 0.7398, 0.5008], ["H", "2a", 0.0545, 0.0466, 0.5897], ["H", "2a", 0.1239, 0.2648, 0.017], ["H", "2a", 0.2383, 0.5844, 0.7555], ["H", "2a", 0.2508, 0.8922, 0.2452], ["H", "2a", 0.4493, 0.435, 0.4198]], "relaxed_in": "r²SCAN", "before_relaxation": {"source": "a calculated one from the Alexandria database", "space_group": "P2_1", "cell": {"a": 4.637, "b": 4.265, "c": 6.189, "beta": 93.25}, "sites": [["Be", "2a", 0.0036, 0, 0.1192], ["Al", "2a", 0.243, 0.7392, 0.5007], ["H", "2a", 0.0644, 0.0559, 0.5928], ["H", "2a", 0.1284, 0.2677, 0.0198], ["H", "2a", 0.24, 0.5819, 0.758], ["H", "2a", 0.2572, 0.8922, 0.2425], ["H", "2a", 0.4413, 0.4259, 0.4175]]}}, "notes_on_the_results": {"notes": ["Through its 4 H, Be shares corners with 2 Be (Be–H–Be 132°) and 2 Al. Through its 6 H, Al shares corners with 2 Be and 4 Al (Al–H–Al 135 to 140°).", "Another structure of this formula, one from the Materials Project in space group C2/c, is level with the crystal, and its volume is about 4% smaller.", "No moments survive from a start with parallel spins.", "The band gap is direct, at Γ."]}, "run_times": {"relaxation_and_ground_state": ["The learned potential PET-MAD, first guess at the structure, which DFT may not use (14 atoms): 10 s on 4 vCPUs (AMD EPYC).", "r²SCAN single point, 2 runs (14 atoms): 14 s (72 k-points, spin-polarised) and 17 s (288 k-points) on 4 vCPUs (Intel Xeon).", "r²SCAN relaxation (14 atoms, 72 k-points, 6 steps): 16 s on 4 vCPUs (Intel Xeon).", "r²SCAN single point with band energies (14 atoms, 72 k-points, bands at 160 k-points): 7 s on 16 vCPUs (Intel Xeon).", "r²SCAN single point with band energies (14 atoms, 72 k-points, bands at 5 k-points): 8 s on 4 vCPUs (Intel Xeon).", "Together these used 6.2 vCPU-minutes."]}}